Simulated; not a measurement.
{"formula": "Hf2Cr3Ir", "space_group": "P6_3/mmc", "property": "magnetic ground state among collinear orders", "method": {"name": "r²SCAN", "program": "dft", "known_error": "On metals of V to Ni other than oxides and halides in our tests, it told rightly whether a magnet has a net moment or is an antiferromagnet in 82 of 96, made strong magnets' net moments 14% too large on average, and gave moments to 13 of 22 that have no magnetic order. Its competing phases and elements may have used any of our builds. Put on one zero, their energies agreed within 0.13 meV per atom in nine of ten, but about one magnetic run in fifty ended in another state."}, "notes": ["The moments are spins alone, and a site's is that within a sphere whose radius is about 0.4 of its atom's shortest bond.", "The values with spin–orbit coupling rest on a further run, with no atom moved and the spins started along c. All the others leave it out.", "The polarisation is averaged over about 0.1 eV.", "Moments that are too large can reverse the polarisation's sign, as they do in iron.", "r²SCAN puts the magnetic metals Cr, Fe and Co too low in energy beside many of their compounds, so one that has been made can seem unstable, most of all where that element is among its competing phases.", "In our tests r²SCAN made most magnetic metals' net moments too large, a few by over half. A weak moment can be several times too large, and even a large one may not be real."], "caution": "Some of these results are doubtful; see the notes after them.", "values": {"magnetic_order": "ferrimagnetic", "kind_of_order_is_decided_in_this_method": true, "net_moment_μB_per_formula_unit": 1.55, "magnetisation_T": 0.19, "site_moments_μB": {"Hf": -0.15, "Cr": [2.07, -2.26], "Ir": 0.04}, "spin_polarisation_at_fermi_level_percent": 6, "with_spin_orbit": {"sizes_of_spin_moments_μB": {"Cr": {"from": 2.07, "to": 2.24}}, "net_spin_moment_μB_per_formula_unit": 1.61}, "without_it_on_the_same_k_points": {"sizes_of_spin_moments_μB": {"Cr": {"from": 2.08, "to": 2.26}}, "net_spin_moment_μB_per_formula_unit": 1.57}, "list_of_orders": [{"order": "the ground state's order (spins opposed in 2/3 of the Cr–Cr pairs at 2.44 Å, 2/3 at 2.61 Å, 2/3 at 4.37 Å and 2/3 at 4.55 Å)", "energy_meV_per_magnetic_atom": -135}, {"order": "spins opposed in 2/3 of the Cr–Cr pairs at 2.44 Å, 2/3 at 2.61 Å, 1/3 at 4.37 Å and 2/3 at 4.55 Å", "energy_meV_per_magnetic_atom": -130}, {"order": "spins opposed in 2/3 of the Cr–Cr pairs at 2.44 Å, 2/3 at 2.61 Å, 2/3 at 4.37 Å and 1/3 at 4.55 Å", "energy_meV_per_magnetic_atom": -108}, {"order": "spins opposed in 2/3 of the Cr–Cr pairs at 2.44 Å, none at 2.61 Å, 2/3 at 4.37 Å and all at 4.55 Å", "energy_meV_per_magnetic_atom": -86}, {"order": "parallel spins (0.6 μB on Cr)", "energy_meV_per_magnetic_atom": 0}]}, "structure": {"cell": {"a": 5.05, "c": 8.583}, "sites": [["Hf", "4f", "1/3", "2/3", 0.0656], ["Cr", "6h", 0.8279, 0.6558, 0.25], ["Ir", "2a", 0, 0, 0]], "relaxed_in": "r²SCAN", "starting_structure": "a calculated one, made by putting other elements into a structure from the Materials Project or the Crystallography Open Database and relaxing it with the learned potential PET-OMat"}, "ground_state": {"method": "r²SCAN", "program": "dft", "energy_above_hull_meV_per_atom": 106}, "notes_on_the_results": {"notes": ["By their coarse meshes of k-points, the list's energies can be several meV off.", "Spins are opposed in 2/3 of the Cr–Cr pairs at 2.44 Å and in 2/3 at 2.61 Å.", "This is the lowest state found from 28 collinear starts. The list's distances and energies, per Cr, are from rougher runs with fewer k-points, on one structure close to the final one. With the two compared states relaxed and with the full k-points, this state lies 98 meV per Cr below parallel spins. The list leaves out further states, from −54 up.", "By our own fit to the orders' energies, the couplings compete. So a non-collinear order, which this search leaves out, may be lower.", "In its magnetic order, a distortion strains the crystal by up to 2.6% and shifts atoms by up to 0.03 Å, which is averaged out in the structure that is given."]}}